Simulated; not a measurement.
{"formula": "PtCu3Au", "space_group": "C2/c", "property": "electric field gradients and quadrupole couplings", "method": {"name": "r²SCAN", "program": "dft", "known_error": "These runs use's own PAW data, which differ from the ground state's."}, "notes": ["The gradients are for atoms at rest. Vzz is the tensor's principal value of largest size. A coupling is the size of eQVzz/h, for the isotope's tabulated quadrupole moment Q (Stone, IAEA, INDC(NDS)-0833, 2021). A site's number counts its element's sites in the structure's order.", "Spin–orbit coupling is left out, which can move the gradients at and beside Pt and Au. In our tests it moved some heavy elements' by next to nothing, and Bi's in Bi₂Se₃ by over half.", "We haven't compared a gradient at Pt with measurement, so the known error doesn't cover it."], "caution": "Some of these results are doubtful; see the notes after them.", "structure": {"cell": {"a": 4.513, "b": 13.676, "c": 4.52, "beta": 104.29}, "sites": [["Pt", "4e", 0, 0.145, 0.25], ["Cu", "4e", 0, 0.5466, 0.25], ["Cu", "4e", 0, 0.7501, 0.25], ["Cu", "4e", 0, 0.9548, 0.25], ["Au", "4e", 0, 0.3527, 0.25]], "relaxed_in": "r²SCAN", "starting_structure": "a calculated one from the Alexandria database"}, "values": {"sites": {"Pt": {"Vzz_1e21_V_per_m2": -6.67, "asymmetry": 0.98}, "Cu1": {"Vzz_1e21_V_per_m2": 1.24, "asymmetry": 0.95, "isotope": "63Cu", "quadrupole_coupling_size_MHz": 6.59, "highest_NQR_line_MHz": 3.76}, "Cu2": {"Vzz_1e21_V_per_m2": -0.82, "asymmetry": 0.23, "isotope": "63Cu", "quadrupole_coupling_size_MHz": 4.35, "highest_NQR_line_MHz": 2.2}, "Cu3": {"Vzz_1e21_V_per_m2": 1.61, "asymmetry": 0.32, "isotope": "63Cu", "quadrupole_coupling_size_MHz": 8.58, "highest_NQR_line_MHz": 4.36}, "Au": {"Vzz_1e21_V_per_m2": -13.4, "asymmetry": 0.79, "Vzz_axis": "towards a neighbouring Pt", "isotope": "197Au", "quadrupole_coupling_size_MHz": 177, "highest_NQR_line_MHz": 97.2}}}, "ground_state": {"method": "r²SCAN", "program": "dft", "energy_above_hull_meV_per_atom": 22, "magnetic_order": "none"}, "notes_on_the_results": {"notes": ["By Löwdin's projections in the DFT code, Au's d orbitals hold 9.73 electrons, and dxy + dx²−y² − (dxz + dyz)/2 − dz² is +0.03, with z along the axis of Vzz. These counts move charge from anions to cations, so they compare only between sites with like neighbours, and to about 0.03 electron. A positive imbalance makes Vzz more positive, but uneven p orbitals, which aren't counted, often outweigh it.", "The gradient at Pt is what is left of large parts that cancel.", "The gradient at Au is less sure than the known error says. Those of linear gold(I) were 11 to 38% too small, and those of square-planar gold(III) up to 1.9 mm/s off, most of all where the measured one is near zero.", "At Pt, Cu1, Cu2 and Cu3, a coarser mesh of k-points may change the gradient by up to a quarter, or by 0.04 × 10²¹ V/m² where it is small.", "Where the asymmetry is near 1, Vzz's sign and axis say little."]}, "run_times": {"this_property": ["r²SCAN single point with electric field gradients (10 atoms, 3,240 k-points): 2.0 min on 16 vCPUs (Intel Xeon).", "r²SCAN single point with electric field gradients on a coarser k-mesh as a check (10 atoms, 1,600 k-points): 76 s on 16 vCPUs (Intel Xeon).", "r²SCAN single point (10 atoms, 675 k-points): 25 s on 16 vCPUs (AMD EPYC).", "Together these used 59 vCPU-minutes."]}}